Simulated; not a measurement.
{"formula": "SiC", "crystal": "4H-SiC", "space_group": "P6_3mc", "property": "how much a point defect lowers the lattice thermal conductivity", "of": {"defect": "V on C's site", "site": "2a (0, 0, 0.1874)", "charge": 0, "unpaired_electrons": 3, "guest's_distance_from_that_site_in_r²SCAN_Å": 1.26, "masses_amu": {"V": 50.9, "C": 12.0}, "1e20_per_cm3_as_percent_of_the_atoms": 0.1}, "series": ["Defects on C's site in 4H-SiC, at a charge of 0, as scatterers of heat", "V on C's site in 4H-SiC, at each charge, as a scatterer of heat", "V on C's site in different crystals, at a charge of 0, as a scatterer of heat"], "method": {"programs": "VASP 6.6.1 for the forces, phono3py 4.13 for three-phonon scattering and the Boltzmann equation, FourPhonon 1.3 for four-phonon scattering, and our own scripts for the sum over the three lowest branches, isotope scattering (by Tamura's formula), relaxations, force constants and T-matrix", "steps": ["The defect's spin and starting structure were taken from a separate search of ours in VASP, among several structures. By that search's energies in r²SCAN, set against HSE06's band edges, this is its stable charge for Fermi levels from 1.91 to 2.83 eV above the valence-band top, in a gap of 3.14 eV.", "It was relaxed in r²SCAN in supercells of 72 and 256 sites, and from r²SCAN's structure in HSE06 and in PBEsol in 72, each at that method's own lattice constants, with its spin held. Since one k-point can distort a defect in the small supercell, r²SCAN relaxed it there with 3 symmetric ones, and the force that one alone then leaves was taken out of the other two methods' relaxations. Its distances and stretching constants are given for the large supercell in r²SCAN, and for the small one in the other two. ", "In each of those, force constants were calculated for the guest and its first neighbours, and for any far-moved or spin-bearing atoms and their neighbours, by moves of ±0.02 Å, with symmetry used for equivalent atoms. In r²SCAN's small supercell that was done for the nearest 21 atoms, out to about the second neighbours, and every method takes the outer ones' part from there. HSE06 and PBEsol take the change from the small supercell to the large one from r²SCAN. Further out, to about 8 Å, the change in the force constants comes from the defect's strain and the pure crystal's third-order constants.", "Each phonon's rate of scattering is the T-matrix's, which holds to all orders for one defect in an endless crystal (after Mingo and others, 2010). It's averaged over the defect's orientations, multiplied by the concentration, and added to the phonon's other rates. A rate that is given for a frequency is a weighted mean over the phonons within about 12% of it, each scaled to it as the fourth power (or within about 20% and as the square, for the pure crystal's). So near a sharp resonance it can be far from the rate at that very frequency. Mass and bonds interfere, so their separate parts don't add up to the whole. A resonance here is a frequency at which one scattering channel's phase shift rises through an odd multiple of π/2, where that channel scatters as strongly as it can. It may be sharp or very broad, and is counted only if the shift goes on by at least 0.1π before it falls back. The shifts are found with the crystal's spectrum smoothed over about 0.2% of its highest frequency, so a resonance that needs a sharper feature of that spectrum, such as a flat band's edge, isn't counted. In 200 tests on coarser grids of frequencies and wavevectors, 96% gave the same result within 3%. In the others the lowest resonance moved by up to 60%, or was found on only one grid.", "The pure crystal was relaxed in each method, at 0 K and with no thermal expansion. HSE06's was relaxed in r²SCAN with the hybrid's change in the forces and stress added, as found in a supercell of 72 atoms.", "Its harmonic force constants come from moving each atom by ±0.02 Å, in r²SCAN in a supercell of 256 atoms. HSE06's and PBEsol's are those, plus the method's own difference from r²SCAN in 72 atoms. Each supercell has one k-point, away from Γ, and a cutoff of 420 eV. The dipoles' long-range part has VASP's Born charges in PBEsol, and the electronic permittivity in r²SCAN from our DFT code. It's multiplied by 1.02 in HSE06 and 0.92 in PBEsol, as fitted to their distant force constants.", "Its third- and fourth-order constants were fitted to the forces in small, randomly shaken supercells, in r²SCAN and in PBEsol. HSE06 has no fit of its own. It takes r²SCAN's, with the third order multiplied by 1.03, the ratio of the two methods' cubic forces in one shaken supercell.", "The conductivity is the lattice's alone, with three-phonon, four-phonon and natural isotope scattering, and is a mean over directions unless one is named. Relaxation times were summed over a mesh of 3,703 wavevectors, except in the three lowest branches, which our own script summed over 6,000 distinct ones that crowd towards Γ. There the three- and four-phonon rates are interpolated, with the three-phonon ones near Γ calculated on meshes two and four times as fine. For longer waves than were calculated, both are taken to fall as the square of the frequency. What the full solution of the Boltzmann equation adds to the relaxation times' result was taken from a mesh of 1,125 wavevectors, and the tunnelling between branches was added."], "known_error": "This method missed our pass mark against measurements at 300 K. For 11 impurities that give few free carriers, r²SCAN's added thermal resistivity is typically off by a factor of 1.6, either way, where the mark was 1.5. The worst three are off by 2.5 to 3, and the conductivity itself typically by 22%. Of 21 pairs of their samples that differ clearly, 15 are in the right order. A twelfth impurity gave no result. The change in the force constants is cut off beyond the nearest atoms, in every method alike. Against r²SCAN's own forces for a frozen sound wave, on ten dopants, that put the bonds' part of the scattering off by about 10% in the middle of the acoustic band, and by a typical factor of 1.5 (2.7 at worst) at the lowest frequencies tested, either way. Against published calculations of 12 defects, r²SCAN's added resistivity is within 40% for nine. For three shallow dopants it's about two to four times smaller than theirs, which we haven't explained."}, "results": {"r²SCAN": {"mean_conductivity_at_300_K_W_per_m_K": {"pure": 412, "1e17 per cm³": 410, "1e18 per cm³": 395, "1e19 per cm³": 310, "1e20 per cm³": 158, "1e21 per cm³": 58.9}, "defects_per_cm3_that_lower_it_by": {"a tenth": 2.8e+18, "half": 4.7e+19}, "with_1e20_defects_per_cm3": {"fall_at_300_K_percent": 62, "added_thermal_resistivity_at_300_K_m_K_per_kW": 3.9, "conductivity_at_300_K_with_part_of_the_scattering_W_per_m_K": {"the change of mass alone": 238, "the change of the bonds alone": 189}, "other_conductivities_W_per_m_K": {"across c, at 300 K": {"pure": 438, "with_defects": 159}, "along c, at 300 K": {"pure": 360, "with_defects": 156}, "at 200 K": {"pure": 898, "with_defects": 270}, "at 400 K": {"pure": 260, "with_defects": 116}, "at 600 K": {"pure": 150, "with_defects": 79.9}, "with boundaries that limit free paths to 20 nm, at 300 K": {"pure": 32.1, "with_defects": 21.0}, "with boundaries that limit free paths to 100 nm, at 300 K": {"pure": 93.8, "with_defects": 39.7}, "with boundaries that limit free paths to 1000 nm, at 300 K": {"pure": 233, "with_defects": 71.8}}, "below_which_half_of_the_heat_is_carried_by_relaxation_times_at_300_K": {"frequency_THz": {"pure": 5.1}, "free_path_nm": {"pure": 700}}, "mean_scattering_rates_of_phonons_at_300_K_per_ns": {"2 THz": {"by_the_defects": 0.49, "by_their_mass_alone": 0.15, "by_their_bonds_alone": 0.32, "in_the_pure_crystal": 1.9}, "3 THz": {"by_the_defects": 3.1, "by_their_mass_alone": 0.87, "by_their_bonds_alone": 1.8, "in_the_pure_crystal": 6.6}, "4 THz": {"by_the_defects": 15, "by_their_mass_alone": 3.5, "by_their_bonds_alone": 7.0, "in_the_pure_crystal": 6.6}, "6 THz": {"by_the_defects": 210, "by_their_mass_alone": 40, "by_their_bonds_alone": 85, "in_the_pure_crystal": 22}, "8 THz": {"by_the_defects": 240, "by_their_mass_alone": 110, "by_their_bonds_alone": 200, "in_the_pure_crystal": 30}, "12 THz": {"by_the_defects": 180, "by_their_mass_alone": 45, "by_their_bonds_alone": 180, "in_the_pure_crystal": 100}}}, "lowest_resonance": {"frequency_THz": 5.7}, "the_guest's_neighbours": [{"to": "1 C", "distance_Å": 2.19, "stretching_constant_eV_per_Å2": 6.7}, {"to": "3 Si", "distance_Å": 2.19, "stretching_constant_eV_per_Å2": 14.9}, {"to": "2 C", "distance_Å": 2.2, "stretching_constant_eV_per_Å2": 6.1}, {"to": "1 Si", "distance_Å": 2.82, "stretching_constant_eV_per_Å2": -0.6}], "C's_neighbours_in_the_pure_crystal": [{"to": "4 Si", "distance_Å": 1.89, "stretching_constant_eV_per_Å2": 10.1}], "principal_stiffnesses_against_moving_that_atom_alone_eV_per_Å2": {"V": [16.1, 30.6, 30.6], "C in the pure crystal": [25.3, 25.3, 25.5]}}, "HSE06": {"mean_conductivity_at_300_K_W_per_m_K": {"pure": 454, "1e17 per cm³": 452, "1e18 per cm³": 435, "1e19 per cm³": 338, "1e20 per cm³": 171, "1e21 per cm³": 63.4}, "defects_per_cm3_that_lower_it_by": {"a tenth": 2.7e+18, "half": 4.4e+19}, "with_1e20_defects_per_cm3": {"fall_at_300_K_percent": 62, "added_thermal_resistivity_at_300_K_m_K_per_kW": 3.7, "conductivity_at_300_K_with_part_of_the_scattering_W_per_m_K": {"the change of mass alone": 255, "the change of the bonds alone": 207}, "other_conductivities_W_per_m_K": {"across c, at 300 K": {"pure": 482, "with_defects": 172}, "along c, at 300 K": {"pure": 396, "with_defects": 169}, "at 200 K": {"pure": 973, "with_defects": 288}, "at 400 K": {"pure": 287, "with_defects": 125}, "at 600 K": {"pure": 165, "with_defects": 86.6}, "with boundaries that limit free paths to 20 nm, at 300 K": {"pure": 33.0, "with_defects": 21.6}, "with boundaries that limit free paths to 100 nm, at 300 K": {"pure": 98.2, "with_defects": 41.3}, "with boundaries that limit free paths to 1000 nm, at 300 K": {"pure": 251, "with_defects": 76.1}}, "below_which_half_of_the_heat_is_carried_by_relaxation_times_at_300_K": {"frequency_THz": {"pure": 5.1}, "free_path_nm": {"pure": 820}}, "mean_scattering_rates_of_phonons_at_300_K_per_ns": {"2 THz": {"by_the_defects": 0.45, "by_their_mass_alone": 0.15, "by_their_bonds_alone": 0.28, "in_the_pure_crystal": 1.8}, "3 THz": {"by_the_defects": 2.8, "by_their_mass_alone": 0.87, "by_their_bonds_alone": 1.6, "in_the_pure_crystal": 6.0}, "4 THz": {"by_the_defects": 13, "by_their_mass_alone": 3.5, "by_their_bonds_alone": 6.0, "in_the_pure_crystal": 5.9}, "6 THz": {"by_the_defects": 210, "by_their_mass_alone": 41, "by_their_bonds_alone": 66, "in_the_pure_crystal": 20}, "8 THz": {"by_the_defects": 240, "by_their_mass_alone": 110, "by_their_bonds_alone": 200, "in_the_pure_crystal": 30}, "12 THz": {"by_the_defects": 180, "by_their_mass_alone": 44, "by_their_bonds_alone": 180, "in_the_pure_crystal": 91}}}, "lowest_resonance": {"frequency_THz": 5.9}, "the_guest's_neighbours": [{"to": "1 C", "distance_Å": 2.17}, {"to": "3 Si", "distance_Å": 2.18}, {"to": "2 C", "distance_Å": 2.2}, {"to": "1 Si", "distance_Å": 2.81}], "C's_neighbours_in_the_pure_crystal": [{"to": "4 Si", "distance_Å": 1.88, "stretching_constant_eV_per_Å2": 10.6}], "principal_stiffnesses_against_moving_that_atom_alone_eV_per_Å2": {"V": [16.7, 30.9, 30.9], "C in the pure crystal": [26.1, 26.1, 26.2]}}, "PBEsol": {"mean_conductivity_at_300_K_W_per_m_K": {"pure": 415, "1e17 per cm³": 412, "1e18 per cm³": 393, "1e19 per cm³": 298, "1e20 per cm³": 147, "1e21 per cm³": 54.4}, "defects_per_cm3_that_lower_it_by": {"a tenth": 2.2e+18, "half": 3.7e+19}, "with_1e20_defects_per_cm3": {"fall_at_300_K_percent": 65, "added_thermal_resistivity_at_300_K_m_K_per_kW": 4.4, "conductivity_at_300_K_with_part_of_the_scattering_W_per_m_K": {"the change of mass alone": 235, "the change of the bonds alone": 174}, "other_conductivities_W_per_m_K": {"across c, at 300 K": {"pure": 440, "with_defects": 147}, "along c, at 300 K": {"pure": 363, "with_defects": 146}, "at 200 K": {"pure": 888, "with_defects": 244}, "at 400 K": {"pure": 262, "with_defects": 109}, "at 600 K": {"pure": 151, "with_defects": 75.8}, "with boundaries that limit free paths to 20 nm, at 300 K": {"pure": 31.6, "with_defects": 20.7}, "with boundaries that limit free paths to 100 nm, at 300 K": {"pure": 92.0, "with_defects": 38.6}, "with boundaries that limit free paths to 1000 nm, at 300 K": {"pure": 230, "with_defects": 67.5}}, "below_which_half_of_the_heat_is_carried_by_relaxation_times_at_300_K": {"frequency_THz": {"pure": 4.9}, "free_path_nm": {"pure": 850}}, "mean_scattering_rates_of_phonons_at_300_K_per_ns": {"2 THz": {"by_the_defects": 0.63, "by_their_mass_alone": 0.17, "by_their_bonds_alone": 0.41, "in_the_pure_crystal": 2.2}, "3 THz": {"by_the_defects": 4.3, "by_their_mass_alone": 1.0, "by_their_bonds_alone": 2.5, "in_the_pure_crystal": 6.0}, "4 THz": {"by_the_defects": 27, "by_their_mass_alone": 4.3, "by_their_bonds_alone": 11, "in_the_pure_crystal": 5.8}, "6 THz": {"by_the_defects": 190, "by_their_mass_alone": 55, "by_their_bonds_alone": 140, "in_the_pure_crystal": 23}, "8 THz": {"by_the_defects": 210, "by_their_mass_alone": 89, "by_their_bonds_alone": 190, "in_the_pure_crystal": 35}, "12 THz": {"by_the_defects": 180, "by_their_mass_alone": 42, "by_their_bonds_alone": 170, "in_the_pure_crystal": 100}}}, "lowest_resonance": {"frequency_THz": 5.1}, "the_guest's_neighbours": [{"to": "1 C", "distance_Å": 2.14, "stretching_constant_eV_per_Å2": 7.4}, {"to": "2 C", "distance_Å": 2.17, "stretching_constant_eV_per_Å2": 6.3}, {"to": "2 Si", "distance_Å": 2.2, "stretching_constant_eV_per_Å2": 14.1}, {"to": "1 Si", "distance_Å": 2.21, "stretching_constant_eV_per_Å2": 13.3}, {"to": "1 Si"}], "C's_neighbours_in_the_pure_crystal": [{"to": "4 Si", "distance_Å": 1.89, "stretching_constant_eV_per_Å2": 10.2}], "principal_stiffnesses_against_moving_that_atom_alone_eV_per_Å2": {"V": [14.2, 29.4, 29.6], "C in the pure crystal": [24.3, 24.3, 24.3]}}}, "structure": {"host": {"cell_in_Å": {"r²SCAN": {"a": 3.076, "c": 10.071}, "HSE06": {"a": 3.069, "c": 10.048}, "PBEsol": {"a": 3.079, "c": 10.08}}, "sites_in_r²SCAN": [["Si", "2a", 0.0, 0.0, 0.0], ["Si", "2b", 0.3333, 0.6667, 0.25], ["C", "2a", 0.0, 0.0, 0.1874], ["C", "2b", 0.3333, 0.6667, 0.4381]], "starting_structure": "a calculated one from the Alexandria database"}, "the_guest's_place_in_r²SCAN_as_fractions_of_the_cell": [0.446, 0.223, 0.146], "nearby_atoms_in_r²SCAN_in_Å_from_the_guest_with_x_along_a_and_y_in_the_plane_of_a_and_b": [["V", 0.0, 0.0, 0.0], ["Si", -1.2, -0.69, -1.7], ["Si", -1.18, 1.38, 1.23], ["C", 0.48, 0.28, -2.12], ["Si", 0.6, -1.71, 1.23], ["C", 2.06, -0.62, 0.44], ["C", 0.5, 2.1, 0.44], ["Si", 2.05, -0.64, -1.49], ["Si", 0.47, 2.1, -1.49], ["Si", 2.06, 1.19, 1.11], ["Si", -2.31, -1.33, 0.93]]}, "notes": {"on all the methods": ["These values are for this defect alone, spread at random, with no clusters or precipitates. The higher concentrations may be far more than the crystal can dissolve.", "Scattering by the defect's spin, or by its hopping between equivalent distortions, is left out.", "In r²SCAN the guest has moved 1.3 Å off the site of the C that it replaces, so it isn't a plain substitution, and is more like an interstitial beside a vacancy.", "Spin–orbit coupling is left out.", "In r²SCAN, the added resistivity at 1e20 per cm³ changes by 3.1% without the finest mesh of wavevectors, by relaxation times, and by 2.7% if the second neighbours' own force constants come from the strain alone.", "In the small supercell, one k-point leaves a force of up to 0.16 eV/Å in r²SCAN on the structure that was relaxed with several. So the defect feels its periodic images strongly there, and the other methods' differences from r²SCAN are less sure.", "The pure crystal's own force constants and scattering rates were calculated once beforehand, in 392 core-hours, which the runs below leave out."]}, "run_times": ["r²SCAN relaxation in VASP, 2 runs (72 to 256 atoms): 900 to 4,262 s each on 32 vCPUs (AMD EPYC).", "r²SCAN relaxation in VASP (72 atoms): 84 s on 16 vCPUs (Intel Xeon).", "r²SCAN force constants in VASP, 3 runs (72 atoms): 1,305 to 2,327 s each on 16 vCPUs (AMD EPYC, Intel Xeon).", "the change in the force constants, and the supercell's stability, 4 runs: 2 to 3 s each on 4 vCPUs (AMD EPYC, Intel Xeon).", "r²SCAN force constants in VASP, 6 runs (256 atoms): 2,556 to 9,021 s each on 32 vCPUs (AMD EPYC, Intel Xeon).", "the T-matrix, and the Boltzmann equation in phono3py, 3 runs: 254 to 288 s each on 16 vCPUs (Intel Xeon).", "the scattering's phase shifts, for any resonances, 3 runs: 81 to 100 s each on 16 vCPUs (AMD EPYC).", "HSE06 relaxation in VASP (72 atoms): 639 s on 16 vCPUs (AMD EPYC).", "HSE06 single point, with the orbitals' phases, in VASP (72 atoms): 215 s on 16 vCPUs (AMD EPYC).", "HSE06 force constants in VASP, 3 runs (72 atoms): 1,333 to 1,905 s each on 16 vCPUs (AMD EPYC, Intel Xeon).", "PBEsol relaxation in VASP (72 atoms): 202 s on 16 vCPUs (AMD EPYC).", "PBEsol force constants in VASP (72 atoms): 1,222 s on 16 vCPUs (AMD EPYC)."]}